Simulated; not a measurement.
{"formula": "Hf2AuZn", "space_group": "P4/mmm", "property": "Bader charges", "method": {"name": "r²SCAN, with Bader's analysis of the density", "program": "our DFT code", "known_error": "In our tests on over 100 crystals, our DFT code's and VASP's mean charges of an element differed by 0.01 e in the median, and by about 0.3 e at most, in perchlorates, where our DFT code's match a calculation with all the electrons."}, "notes": ["A Bader charge is not an oxidation state: in a salt it's usually smaller, and in an alloy it also counts how the atoms share the space.", "Our own script averages the atoms' charges, and gives any maximum of the density on a bond between two like atoms of a non-metal or metalloid to those atoms.", "Electrons between the atoms, as in an electride, count as an atom's unless the density has a maximum there.", "The values leave out spin–orbit coupling."], "caution": "The crystal's structure or ground state is in some doubt; see the notes after the results.", "values": {"mean_charges_e": {"Hf": 1.26, "Au": -1.85, "Zn": -0.67}, "mean_basin_volumes_Å3": {"Hf": 15.6, "Au": 25.4, "Zn": 17.6}}, "structure": {"cell": {"a": 4.329, "c": 3.962}, "sites": [["Hf", "2e", 0, 0.5, 0.5], ["Au", "1a", 0, 0, 0], ["Zn", "1c", 0.5, 0.5, 0]], "relaxed_in": "r²SCAN", "starting_structure": "a calculated one from the Alexandria database"}, "ground_state": {"method": "r²SCAN", "program": "our DFT code", "energy_above_hull_meV_per_atom": 103, "magnetic_order": "ferromagnetic", "kind_of_order_is_decided_in_this_method": false}, "notes_on_the_results": {"notes": ["The remaining notes are on the crystal's structure and ground state.", "The magnetic order is undecided, since the lowest states are too close to rank with confidence. DFT often gives a metal weak moments that the real one lacks, so this one's may not be real."]}, "run_times": {"this_property": ["Our DFT code, r²SCAN single point with Bader charges, 2 runs (4 atoms, 2,880 k-points, spin-polarised): 3.2 to 3.9 min each on 4 vCPUs (Intel Xeon)."]}}